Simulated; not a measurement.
{"formula": "LaCoSi2", "space_group": "R-3m", "property": "optical response and colour of a metal", "method": {"name": "r²SCAN", "program": "dft", "known_error": "In our tests on 21 metals, its reflectance near 633 nm missed the measured one by 4 percentage points in the median, but by 19 to 28 in copper, TiN and AuAl₂, and in an earlier test by 38 in VN."}, "notes": ["The spectrum is that of independent particles, without local fields or spin–orbit coupling. The free electrons' damping isn't calculated, but taken as 0.1 eV. The transitions between bands are smeared by 0.1 eV, and their lifetimes, which would smooth peaks and dips, are left out.", "A reflectance is a flat surface's at normal incidence, and the colour is that of its mirror reflection in daylight. They and ε are means over polarisations. The film is free-standing and has that mean ε, and the sunlight is AM1.5G. The sphere is far smaller than the wavelength, and a value for a range is a mean over photon energy. The dip is the lowest clear local minimum from 390 to 750 nm, and its place is only rough.", "r²SCAN misplaces the f levels of La, so the transitions from or to them are unreliable.", "The lowest plasmon is taken as the first energy at which ε₁ rises through zero with an ε₂ under 2, or under 5 if that zero is sharp. The strongest peak of energy loss can lie far higher. Over 8 eV ε₁ often grazes zero, so the plasmon can be many eV wide, and another zero could have counted. Its energy hasn't been tested against measurement."], "values": {"unscreened_plasma_energy_of_free_electrons_eV": 3.35, "least_unscreened_plasma_energy_over_polarisations_eV": 2.2, "polarisation_of_plasmon_and_onset": "across c", "lowest_plasmon_eV": 15.16, "interband_onset_eV": null, "reflectance_percent": {"450 nm": 42, "550 nm": 45, "633 nm": 39, "650 nm": 39}, "permittivity_at_633_nm": {"ε1": 5.9, "ε2": 12}, "dip_in_reflectance": {"wavelength_nm": 630, "reflectance_percent": 39}, "interband_ε2": {"0.5 eV": 63, "0.75 eV": 34, "1 eV": 23, "1.25 eV": 16, "1.5 eV": 12, "2 eV": 12, "3 eV": 9.7, "5 eV": 9.9}, "colour_CIELAB": {"L*": 72, "a*": -5, "b*": 1, "C*": 6}, "sunlight_absorbed_by_an_opaque_piece_percent": 51, "daylight_through_a_10_nm_film_percent": 30, "width_of_hyperbolic_range_eV": 0.0, "absorption_of_a_small_sphere_in_water_um2_per_um3": {"400 to 700 nm": 16, "700 to 1350 nm": 8.6}, "mean_interband_ε2_from_800_to_2500_nm": 26}, "structure": {"cell": {"a": 3.908, "c": 16.272}, "sites": [["La", "3a", 0, 0, 0], ["Co", "3b", 0, 0, 0.5], ["Si", "6c", 0, 0, 0.2026]], "relaxed_in": "r²SCAN", "starting_structure": "a calculated one from the Alexandria database"}, "ground_state": {"method": "r²SCAN", "program": "dft", "energy_above_hull_meV_per_atom": 0, "magnetic_order": "none"}, "notes_on_the_results": {"notes": ["The free electrons' plasma energy is 3.35 eV (3.8 across c and 2.2 along c). The plasmon is given for light polarised across c, where the crystal conducts best. That polarisation's ε₁ first rises through zero at 1.51 eV, but with an ε₂ of 14 that is too damped to count as a plasmon. The lowest zero that is sharp, or has little loss, is the plasmon at 15.16 eV.", "Up to 8 eV, the mean ε₂ of the transitions between bands has local peaks of 15 at 2.3 eV and 12 at 5.7 eV. For light polarised across c, the ε₂ of the transitions between bands is already over 1 at 0.3 eV, the lowest energy that is looked at, so no onset is given. A clear window, in which it stays under 1 just above the plasmon, is looked for only where the plasmon lies under 5 eV.", "At 633 nm, depending on the polarisation, it reflects 42% across c and 32% along c, a contrast of 9 points by the unrounded values.", "The absorption of a small sphere of it in water has no strong, clear peak between 0.5 and 5 eV, but rises to 43 μm² per μm³ by 5 eV. The sphere's plasmon needs ε₁ near −3.5 and a small ε₂.", "From 4.34 eV to 4.72 eV, ε₁ is negative for one polarisation and positive for another, and that is the widest of several such stretches. But to count as hyperbolic it has to be larger in size than ε₂ in both, and no such range is 0.05 eV wide. Within that stretch it comes nearest at 4.56 eV, where ε is −0.34 + 9.6i across c and 8.4 + 11i along c."]}, "run_times": {"this_property": ["r²SCAN single point with independent-particle optics (4 atoms, 864 k-points, 39 empty bands): 24 min on 4 vCPUs (AMD EPYC)."]}}